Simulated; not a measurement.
{"material": "amorphous GaScO₃ on 4H-SiC", "family": "amorphous insulators on GaN and silicon carbide", "design": {"channel": "4H-SiC", "host": "Ga", "guest": "Sc", "share": 0.5, "nitrogen": 0}, "what": "one cell of amorphous GaScO₃", "formula": "Ga23Sc23O69", "method": "Quenched from the melt with the learned potential PET-MAD, which also gave the vibrations, and relaxed with its cell in r²SCAN (our DFT code). The gap with vibrations is from one snapshot, so its difference from the gap at rest is noisy. A gap is at Γ. It passes over one filled level for every 20 anions, and up to as many empty ones that are spread over fewer than ten atoms. The optical permittivity is from r²SCAN in VASP.", "check_against_measurements": {"summary": "Barriers for holes were compared with 18 photoemission values from three groups, mostly of simple oxides on GaN. A change of insulator within one group's values was 0.63 eV off, against 1.03 eV for predicting no change, but among the metal oxides alone it was hardly better than predicting no change. Barriers for electrons failed the same check (1.6 eV off, no better than no change), and oxynitrides, the interface's own dipole and the other properties are unchecked.", "properties": {"barrier for holes": {"bar": "missed, with an error in a change of 0.63 eV, where 0.5 was allowed and predicting no change gives 1.03", "least_change_taken_as_resolved": "0.65 eV"}}, "failed": {"barrier for electrons": "an error in a change of 1.63 eV, against a bar of 0.50 and 1.60 for predicting no change"}}, "known_limit": "Against 12 measured cases on GaN and SiC, ten of this method's conduction edges were within about 0.8 eV, as often high as low. MgO's was about 3 eV too low, and that of an oxide of Al and Ti 1.5 eV too high. So a change in the barrier for electrons between insulators was no better than predicting none.", "caveats": ["By our own rule, a cell is partly crystallised if its cations' strongest Bragg peak is over half a perfect crystal's. Glassy ones have 0.15 to 0.4 of it, and some lie between.", "The hybrid's gaps of these glasses can miss those of real films by about 2 eV either way. Silica's is 9.9 eV against a measured 8.9 (Afanas'ev and Stesmans, 2000), and MgO's barriers on GaN are 2.3 eV for holes and 0.1 for electrons, against a measured 1.2 and 2.8 (Supardan and colleagues, 2019)."], "quench_ps": 15.0, "partly_crystallised": false, "density_g_cm3": 4.149, "optical_permittivity_zz": 3.535, "gap_ev": {"r2scan": 3.86, "hse06": 4.954, "dielectric_dependent_pbe0": 6.014, "dielectric_dependent_pbe0_with_vibrations": 5.469}, "cations": {"Ga": {"anions_around": 4.304, "median_bond_angstrom": 1.867}, "Sc": {"anions_around": 5.739, "median_bond_angstrom": 2.112}}, "largest_force_left_ev_angstrom": 0.04, "structure_from_learned_potential": {"lattice_angstrom": [[11.444, 0.0, 0.0], [0.0, 11.444, 0.0], [0.0, 0.0, 11.444]], "sites_fractional": [["Ga", 0.9028, 0.1423, 0.53], ["O", 0.3601, 0.1129, 0.9027], ["O", 0.425, 0.2493, 0.3776], ["O", 0.0096, 0.4441, 0.5824], ["O", 0.3449, 0.1558, 0.6474], ["O", 0.1595, 0.2338, 0.351], ["Ga", 0.3345, 0.3493, 0.1039], ["Ga", 0.9548, 0.0833, 0.8486], ["O", 0.0657, 0.6149, 0.9514], ["Sc", 0.8814, 0.8663, 0.6604], ["O", 0.3428, 0.0036, 0.1668], ["O", 0.3442, 0.8172, 0.0194], ["Sc", 0.3043, 0.1313, 0.3089], ["Sc", 0.5053, 0.4199, 0.3132], ["Sc", 0.7422, 0.6078, 0.6541], ["O", 0.028, 0.3936, 0.0359], ["O", 0.0637, 0.8593, 0.0407], ["Sc", 0.2145, 0.8762, 0.1405], ["O", 0.9117, 0.6751, 0.6149], ["O", 0.8474, 0.2704, 0.4331], ["Ga", 0.5785, 0.1611, 0.3882], ["Ga", 0.9753, 0.745, 0.9799], ["O", 0.4431, 0.8233, 0.5057], ["O", 0.2384, 0.0131, 0.4335], ["Ga", 0.9256, 0.5165, 0.9992], ["Ga", 0.424, 0.7338, 0.9044], ["O", 0.6039, 0.4856, 0.1724], ["O", 0.7162, 0.0822, 0.3307], ["O", 0.8482, 0.9978, 0.7711], ["O", 0.0139, 0.5784, 0.3678], ["O", 0.1833, 0.5647, 0.7426], ["O", 0.117, 0.7811, 0.7606], ["O", 0.5336, 0.0033, 0.0424], ["O", 0.5981, 0.2009, 0.5502], ["Sc", 0.0153, 0.6348, 0.7594], ["Sc", 0.3774, 0.0019, 0.558], ["O", 0.5405, 0.4185, 0.4978], ["O", 0.6809, 0.8301, 0.3319], ["O", 0.2662, 0.3645, 0.5382], ["Ga", 0.9275, 0.5522, 0.4955], ["Ga", 0.0941, 0.9435, 0.4623], ["O", 0.0355, 0.209, 0.5998], ["Sc", 0.3327, 0.7224, 0.3828], ["O", 0.3754, 0.4781, 0.1868], ["O", 0.7169, 0.8013, 0.6985], ["O", 0.4769, 0.2583, 0.0936], ["Sc", 0.7411, 0.7694, 0.1494], ["Ga", 0.0769, 0.7203, 0.368], ["O", 0.9751, 0.0625, 0.4023], ["O", 0.035, 0.953, 0.6123], ["Ga", 0.535, 0.8758, 0.3763], ["Ga", 0.9707, 0.9687, 0.1154], ["Sc", 0.6311, 0.337, 0.0814], ["Sc", 0.9017, 0.2633, 0.0334], ["O", 0.9299, 0.2194, 0.2065], ["Ga", 0.4348, 0.4452, 0.8742], ["O", 0.5332, 0.9846, 0.6694], ["O", 0.1373, 0.3231, 0.7821], ["Sc", 0.7204, 0.3479, 0.5439], ["Ga", 0.7247, 0.7742, 0.8637], ["Ga", 0.4865, 0.5694, 0.5132], ["O", 0.8981, 0.762, 0.8386], ["Ga", 0.4654, 0.8734, 0.1187], ["O", 0.0996, 0.0183, 0.1985], ["O", 0.4068, 0.4119, 0.7197], ["O", 0.6443, 0.0916, 0.8507], ["O", 0.3294, 0.5999, 0.5482], ["O", 0.4433, 0.585, 0.9621], ["O", 0.5647, 0.7342, 0.1107], ["O", 0.7463, 0.4286, 0.7061], ["O", 0.3007, 0.3881, 0.9495], ["O", 0.7919, 0.4145, 0.9989], ["O", 0.5476, 0.8331, 0.8585], ["O", 0.5774, 0.385, 0.9131], ["O", 0.948, 0.4831, 0.8264], ["O", 0.1147, 0.0609, 0.8274], ["Sc", 0.2542, 0.7323, 0.6569], ["O", 0.642, 0.2958, 0.2984], ["Sc", 0.2427, 0.1864, 0.7883], ["Sc", 0.8188, 0.9395, 0.3688], ["Sc", 0.6998, 0.0806, 0.6762], ["O", 0.4249, 0.823, 0.2697], ["O", 0.9079, 0.0664, 0.0063], ["Sc", 0.106, 0.323, 0.4939], ["Sc", 0.1352, 0.4479, 0.9022], ["O", 0.3975, 0.7078, 0.75], ["O", 0.482, 0.0295, 0.3978], ["O", 0.5872, 0.6501, 0.5977], ["O", 0.9214, 0.2373, 0.8626], ["O", 0.2672, 0.2117, 0.1439], ["O", 0.291, 0.915, 0.683], ["O", 0.4627, 0.5964, 0.3563], ["O", 0.8668, 0.6575, 0.0711], ["Ga", 0.3913, 0.1207, 0.0619], ["Ga", 0.048, 0.147, 0.2833], ["O", 0.1953, 0.7512, 0.2596], ["O", 0.8495, 0.9057, 0.195], ["Sc", 0.536, 0.8008, 0.6711], ["O", 0.9781, 0.8422, 0.3973], ["Ga", 0.7121, 0.4561, 0.86], ["O", 0.773, 0.515, 0.4987], ["Ga", 0.1401, 0.9357, 0.7322], ["Ga", 0.7891, 0.2207, 0.2872], ["Sc", 0.9512, 0.3327, 0.7184], ["Ga", 0.4911, 0.5867, 0.1217], ["O", 0.6978, 0.615, 0.8393], ["O", 0.1839, 0.7726, 0.4887], ["O", 0.7358, 0.1981, 0.0888], ["O", 0.8097, 0.2177, 0.6486], ["Ga", 0.2746, 0.478, 0.6483], ["Sc", 0.495, 0.0082, 0.8456], ["O", 0.7426, 0.8613, 0.9987], ["Sc", 0.7118, 0.0428, 0.0041], ["Sc", 0.4305, 0.2896, 0.5661], ["O", 0.8023, 0.9923, 0.5467]]}, "structure_after_r2scan": {"lattice_angstrom": [[11.361, 0.108, 0.081], [0.108, 11.503, 0.073], [0.081, 0.073, 11.461]], "sites_fractional": [["Ga", 0.9076, 0.1395, 0.5338], ["O", 0.3568, 0.1143, 0.902], ["O", 0.4252, 0.2523, 0.3781], ["O", 0.0106, 0.4421, 0.5825], ["O", 0.3442, 0.1553, 0.6434], ["O", 0.1583, 0.2306, 0.3513], ["Ga", 0.3329, 0.3514, 0.1072], ["Ga", 0.9522, 0.0813, 0.8464], ["O", 0.0631, 0.6123, 0.9519], ["Sc", 0.8825, 0.8652, 0.6614], ["O", 0.3414, 0.0054, 0.1661], ["O", 0.3452, 0.8205, 0.0198], ["Sc", 0.3074, 0.1315, 0.3094], ["Sc", 0.505, 0.4216, 0.3129], ["Sc", 0.7428, 0.6082, 0.6549], ["O", 0.0263, 0.3902, 0.0358], ["O", 0.0639, 0.8547, 0.0425], ["Sc", 0.2147, 0.8784, 0.1404], ["O", 0.913, 0.6738, 0.6157], ["O", 0.8522, 0.2724, 0.4367], ["Ga", 0.5791, 0.1627, 0.3874], ["Ga", 0.974, 0.7437, 0.9829], ["O", 0.4447, 0.825, 0.5063], ["O", 0.2398, 0.0117, 0.4316], ["Ga", 0.9236, 0.5154, 0.003], ["Ga", 0.4255, 0.7344, 0.9063], ["O", 0.6041, 0.4843, 0.1723], ["O", 0.7198, 0.0852, 0.3327], ["O", 0.8467, 0.9949, 0.7731], ["O", 0.0211, 0.5795, 0.3713], ["O", 0.1826, 0.5653, 0.7432], ["O", 0.1103, 0.7823, 0.7561], ["O", 0.5333, 0.0032, 0.0397], ["O", 0.5998, 0.2007, 0.5484], ["Sc", 0.0136, 0.6339, 0.7622], ["Sc", 0.3767, 0.0014, 0.5575], ["O", 0.5429, 0.4184, 0.4983], ["O", 0.6819, 0.8325, 0.3316], ["O", 0.2654, 0.3668, 0.5364], ["Ga", 0.9301, 0.5534, 0.4972], ["Ga", 0.0955, 0.9422, 0.4609], ["O", 0.0385, 0.2086, 0.6023], ["Sc", 0.3355, 0.7253, 0.3832], ["O", 0.3755, 0.4785, 0.1882], ["O", 0.7175, 0.7998, 0.6975], ["O", 0.4753, 0.2575, 0.0931], ["Sc", 0.7404, 0.7706, 0.1501], ["Ga", 0.0804, 0.7211, 0.369], ["O", 0.9761, 0.0633, 0.4017], ["O", 0.0336, 0.9575, 0.6099], ["Ga", 0.5351, 0.8791, 0.376], ["Ga", 0.9701, 0.9669, 0.1144], ["Sc", 0.6301, 0.335, 0.0809], ["Sc", 0.9001, 0.2603, 0.0315], ["O", 0.9278, 0.2191, 0.2051], ["Ga", 0.4338, 0.4463, 0.8737], ["O", 0.5316, 0.9833, 0.6684], ["O", 0.139, 0.3242, 0.7818], ["Sc", 0.7222, 0.3491, 0.5465], ["Ga", 0.7229, 0.7734, 0.8648], ["Ga", 0.489, 0.5691, 0.5142], ["O", 0.8956, 0.7593, 0.8419], ["Ga", 0.4662, 0.8745, 0.118], ["O", 0.0977, 0.018, 0.1955], ["O", 0.4046, 0.4097, 0.7208], ["O", 0.6403, 0.0905, 0.8457], ["O", 0.331, 0.5998, 0.5516], ["O", 0.4429, 0.5852, 0.9626], ["O", 0.5641, 0.7326, 0.1097], ["O", 0.7498, 0.4284, 0.7077], ["O", 0.3004, 0.3928, 0.9533], ["O", 0.7911, 0.4149, 0.001], ["O", 0.5486, 0.8327, 0.8585], ["O", 0.5779, 0.3866, 0.9127], ["O", 0.947, 0.4824, 0.8275], ["O", 0.1133, 0.0592, 0.825], ["Sc", 0.2537, 0.7307, 0.6585], ["O", 0.6436, 0.2957, 0.295], ["Sc", 0.2391, 0.1838, 0.784], ["Sc", 0.8199, 0.9392, 0.3684], ["Sc", 0.6966, 0.08, 0.6727], ["O", 0.4272, 0.8269, 0.2708], ["O", 0.9084, 0.0643, 0.0045], ["Sc", 0.1064, 0.3214, 0.4925], ["Sc", 0.1343, 0.4461, 0.9036], ["O", 0.3969, 0.7111, 0.753], ["O", 0.482, 0.0329, 0.3962], ["O", 0.5864, 0.649, 0.5992], ["O", 0.9207, 0.2352, 0.861], ["O", 0.265, 0.2142, 0.1458], ["O", 0.2897, 0.914, 0.6817], ["O", 0.4633, 0.5963, 0.3576], ["O", 0.8648, 0.6561, 0.075], ["Ga", 0.3887, 0.1228, 0.0605], ["Ga", 0.049, 0.1467, 0.2805], ["O", 0.1997, 0.7525, 0.2602], ["O", 0.8493, 0.904, 0.1948], ["Sc", 0.5361, 0.8006, 0.6711], ["O", 0.9793, 0.8428, 0.3981], ["Ga", 0.714, 0.4574, 0.8617], ["O", 0.7754, 0.5159, 0.4997], ["Ga", 0.1376, 0.9357, 0.7296], ["Ga", 0.793, 0.2238, 0.2953], ["Sc", 0.9498, 0.3338, 0.7191], ["Ga", 0.4915, 0.5862, 0.1199], ["O", 0.6972, 0.6153, 0.8388], ["O", 0.1852, 0.7751, 0.489], ["O", 0.7335, 0.1957, 0.0774], ["O", 0.8098, 0.2158, 0.6493], ["Ga", 0.2722, 0.4762, 0.6481], ["Sc", 0.4924, 0.0077, 0.8447], ["O", 0.7416, 0.8607, 0.9987], ["Sc", 0.7118, 0.0423, 0.9974], ["Sc", 0.4299, 0.2896, 0.5645], ["O", 0.8028, 0.9907, 0.5474]]}, "run_times": ["r²SCAN and HSE06 on the channel's crystal in our DFT code (8 atoms): 8 s on 16 vCPUs (Intel Xeon).", "melt, quench and vibrations of the glass with PET-MAD, 6 runs (115 atoms): 1,742 to 2,979 s each on 4 vCPUs (AMD EPYC, Intel Xeon).", "r²SCAN relaxation of the glass in our DFT code, 6 runs (115 atoms): 110 to 466 s each on 16 vCPUs (AMD EPYC, Intel Xeon).", "levels of the glass in our DFT code, once with HSE06 and twice with dielectric-dependent PBE0, 6 runs (115 atoms): 327 to 579 s each on 16 vCPUs (AMD EPYC).", "melt and quench of the insulator on the channel with PET-MAD, 10 runs (285 atoms): 1,479 to 2,262 s each on 16 vCPUs (AMD EPYC).", "r²SCAN relaxation of the stack in our DFT code, 10 runs (381 atoms): 180 to 506 s each on 16 vCPUs (AMD EPYC, Intel Xeon)."]}